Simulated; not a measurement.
{"formula": "BaAg3Si", "space_group": "I4mm", "property": "plasma frequency and Fermi velocity", "method": {"name": "r²SCAN", "program": "The DFT code and BoltzTraP2 26.3.1", "known_error": "In our tests on 28 metals, its plasma frequencies missed the measured ones by 13% in the median and were mostly too high, most of all in the magnets Fe and FeSn, at 1.7 and 2.6 times the measured."}, "notes": ["BoltzTraP2 interpolated the bands from 180 irreducible k-points. The sums over the Fermi surface are at 300 K, without spin–orbit coupling. The plasma frequency is Drude's, unscreened. All electrons are taken to have one mean free path λ, which isn't calculated. Correlations that make electrons heavier are left out."], "caution": "The crystal's structure or ground state is in some doubt; see the notes after the results.", "structure": {"cell": {"a": 4.769, "c": 10.194}, "sites": [["Ba", "2a", 0, 0, 0], ["Ag", "2a", 0, 0, 0.3948], ["Ag", "4b", 0, 0.5, 0.2376], ["Si", "2a", 0, 0, 0.6475]], "relaxed_in": "r²SCAN", "starting_structure": "a calculated one from the Alexandria database"}, "values": {"plasma_frequency_eV": 3.39, "rms_fermi_velocity_1e5_m_per_s": 5.52, "resistivity_times_mean_free_path_1e-16_ohm_m2": 25.8, "lowest_plasma_frequency_eV": 3.2, "highest_plasma_frequency_eV": 3.74, "resistivity_times_mean_free_path_along_best_axis_1e-16_ohm_m2": 23.2, "resistivity_times_mean_free_path_along_worst_axis_1e-16_ohm_m2": 27.4}, "ground_state": {"method": "r²SCAN", "program": "dft", "energy_above_hull_meV_per_atom": 55, "magnetic_order": "none"}, "notes_on_the_results": {"notes": ["The plasma frequency is 3.20 eV in the ab plane and 3.74 along c, with a root mean square of 3.39. On their own k-mesh, these sums have 0.33 states per eV and atom at the Fermi level.", "The resistivity times λ is 27.4 × 10⁻¹⁶ Ω m² in the ab plane and 23.2 along c, with a harmonic mean of 25.8.", "The remaining notes are on the crystal's structure and ground state.", "Another structure of this formula, one from OQMD in space group P4/nmm, lies 15 meV per atom below the crystal."]}, "run_times": {"this_property": ["r²SCAN single point with band energies, 3 runs (5 atoms, 400 k-points): from 12 s (bands at 66 k-points) to 32 s (bands at 320 k-points) on 4 vCPUs (AMD EPYC), summing to 65 s.", "BoltzTraP2, band interpolation and Boltzmann transport, 2 runs (5 atoms, 3 bands): 5 s (180 irreducible k-points) and 6 s (66 irreducible k-points) on 4 vCPUs (AMD EPYC).", "Together these used 5.1 vCPU-minutes."]}}